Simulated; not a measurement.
{"what": "The passage of one Al atom through monolayer h-BN with a six-atom hole (one ring) whose 6 rim atoms each carry one H.", "series": ["Metals through monolayer h-BN with a six-atom hole (one ring) whose 6 rim atoms each carry one H (the metal changes)", "Al through openings in monolayer h-BN (the opening changes)", "Al through sheets with a six-atom hole (one ring) whose 6 rim atoms each carry one H (the sheet changes)"], "method": "Plane-wave PAW DFT in our DFT code, with a smooth cutoff about 510 eV, Gaussian smearing of 0.01 eV, a dipole correction and a search for lower electronic states at each minimum and top. Structures, and every value that names no other method, are from r²SCAN+rVV10 on Γ alone, at its own lattice constant. The values of HSE06+rVV10, rev-vdW-DF2, RPBE are single points at those structures, and not their own minima or saddles. HSE06's rVV10 has our DFT code's own fitted damping. RPBE has no dispersion. The periodic cell is neutral, with one guest, and the sheet free-standing, with no substrate, metal film or field. Energies are static, with no zero-point or thermal terms, and with collinear spin and no spin–orbit coupling.", "search": "The learned potential PET-MAD-S 1.6 proposed the structures: it dropped the atom on up to ten spots of each face (or of one, where they're alike) and put it at 16 random places in the sheet, all within 3.5 Å of the defect's middle, and relaxed 6 ways through, of which 1 had its minima relaxed in DFT. The minima and tops given here were then relaxed in r²SCAN+rVV10, with every atom free and the cell fixed, the tops by a climbing elastic band. The atom was also dropped into the widest channel in r²SCAN+rVV10 itself. The path is the lowest over all those hops, which may be joined through copies by symmetry. Hops that looked far lower than the highest weren't climbed. No path was tried on which the atom stays behind in place of one of the sheet's, so a lower route may exist.", "lab_check": "The barriers are unchecked, as we found no measured one for a metal's passage through a known opening. Against related measurements, mostly on supported sheets or bulk crystals, r²SCAN+rVV10 missed two of our marks. Taking a top under the free atom's energy plus 0.3 eV as passable, it gave 4 of 5 reported outcomes (3 of them inferred with DFT's help), but not the only one that was blocked, Au at bilayer silica. For K on graphene it gave a binding 46% (0.46 eV) stronger, and a height just over 7% lower, than those on graphite, against marks of 25% and 7%. It met our marks on 6 bond lengths in graphene's holes (1.2% off on average; 4 are EXAFS fits of N-doped carbon powders) and on adatoms' sites and magnetism (5 of 6 right, but not Co's site).", "known_errors": "The search can miss a lower path or minimum. A second one, with other random starts and twice the effort, moved 5 of 58 random cases' barriers by over 0.1 eV: one down by 0.4 eV (53%), and four up by 8 to 14%. Another learned potential led DFT to a barrier over 0.1 eV lower in 2 of 27 (by 4 to 5%), and to such a deeper minimum in 1 of 28 (by 7% of its binding). Cells about twice as large moved 10 barriers by 0.05 eV on average (1.5% of their mean, but 45% of the smallest), and their binding energies by up to 7%, though the cases that depend most on the k-mesh weren't among them. In 4 cases VASP, on the same structures, differed by up to 0.02 eV in the barrier (at most 8%) and up to 0.13 eV in the binding energy (29% of that one).", "definitions": "A minimum counts if the guest has pulled none of the sheet's atoms from its place and lies within 4.3 Å of the defect's axis, or else only where no other was found. A landing is the lowest such one that an atom dropped from that side relaxed into, which can lie within the sheet, or at which the proposed paths stopped at over 0.5 Å from the middle on that side, if the way from there has the same top. A barrier is the path's top over that landing, so it leaves out the energy to get away again afterwards. The binding energy is the free atom's and the empty sheet's, less that of the deepest minimum that counts, which needn't lie on the path. A height is over the sheet's middle plane, as that lies about the atom. The solid metal is fcc Al.", "empty_sheet": {"cell": "B33N33H6", "unstrained_lattice_constant_A": 2.499, "faces_are_alike": true, "widest_straight_channel_radius_to_the_nuclei_A": 1.73, "buckling_A": 0.03, "cell_moment_muB": {"r²SCAN+rVV10": 0.0, "HSE06+rVV10": 0.0, "rev-vdW-DF2": 0.0, "RPBE": 0.0}, "highest_filled_and_lowest_empty_level_from_the_upper_vacuum_eV": {"r²SCAN+rVV10": [-6.09, -1.19], "HSE06+rVV10": [-6.64, -1.07]}, "about": "This is the lowest form that was found from starts near the plain cut. One whose atoms have hopped to other sites could be lower.", "largest_move_as_the_opening_relaxed_A": 0.18}, "free_atom_moment_muB": {"r²SCAN+rVV10": 1.0, "HSE06+rVV10": 1.0, "rev-vdW-DF2": 1.0, "RPBE": 1.0}, "energies": {"barrier_from_above_eV": {"r²SCAN+rVV10": 1.0, "HSE06+rVV10": 1.09, "rev-vdW-DF2": 1.04, "RPBE": 0.91}, "binding_energy_eV": {"r²SCAN+rVV10": 0.66, "HSE06+rVV10": 0.65, "rev-vdW-DF2": 0.65, "RPBE": 0.28}, "top_over_the_free_atom_eV": {"r²SCAN+rVV10": 0.34, "HSE06+rVV10": 0.44, "rev-vdW-DF2": 0.4, "RPBE": 0.63}, "deepest_minimum_over_the_solid_metal_eV": {"r²SCAN+rVV10": 3.07}, "top_over_the_solid_metal_eV": {"r²SCAN+rVV10": 4.07}, "deepest_minimum_over_an_adatom_on_the_perfect_sheet_eV": {"r²SCAN+rVV10": -0.36, "HSE06+rVV10": -0.32, "rev-vdW-DF2": -0.33, "RPBE": -0.32}, "top_over_an_adatom_on_the_perfect_sheet_eV": {"r²SCAN+rVV10": 0.64, "HSE06+rVV10": 0.76, "rev-vdW-DF2": 0.72, "RPBE": 0.59}}, "agreement": {"barrier_from_above": "The 4 functionals span 0.18 eV (18% of r²SCAN+rVV10's value), and agree on the sign.", "binding_energy": "The 4 functionals span 0.38 eV (58% of r²SCAN+rVV10's value), and agree on the sign.", "top_over_the_free_atom": "The 4 functionals span 0.29 eV (85% of r²SCAN+rVV10's value), and agree on the sign."}, "rates": {"about": "log₁₀ of the passages a second of an atom at the upper landing, by Arrhenius's law with an assumed, and not calculated, attempt frequency of 10¹³ per second. It leaves out getting away on the far side, and the atom's leaving by easier ways.", "at_100_C": {"r²SCAN+rVV10": -0.5, "HSE06+rVV10": -1.7, "rev-vdW-DF2": -1.0, "RPBE": 0.7, "spread_in_decades": 2.4}, "at_400_C": {"r²SCAN+rVV10": 5.5, "HSE06+rVV10": 4.8, "rev-vdW-DF2": 5.2, "RPBE": 6.2, "spread_in_decades": 1.3}}, "landing_from_above": {"height_A": 2.09, "nearest_neighbours_A": {"N": [2.33], "B": [2.42, 2.66]}, "guest_hirshfeld_moment_muB": 0.45, "guest_bader_charge_e": 0.5, "largest_move_of_a_sheet_atom_A": 0.75, "cell_moment_muB": {"r²SCAN+rVV10": 1.0, "HSE06+rVV10": 1.0, "rev-vdW-DF2": 1.0, "RPBE": 1.0}, "highest_filled_and_lowest_empty_level_from_the_upper_vacuum_eV": {"r²SCAN+rVV10": [-3.85, -2.42], "HSE06+rVV10": [-4.07, -2.31]}}, "top_of_the_path": {"height_A": -0.71, "nearest_neighbours_A": {"H": [1.89], "B": [2.24], "N": [2.32]}, "guest_hirshfeld_moment_muB": 0.34, "guest_bader_charge_e": 0.77, "largest_move_of_a_sheet_atom_A": 1.91, "cell_moment_muB": {"r²SCAN+rVV10": 1.0, "HSE06+rVV10": 1.0, "rev-vdW-DF2": 1.0, "RPBE": 1.0}, "highest_filled_and_lowest_empty_level_from_the_upper_vacuum_eV": {"r²SCAN+rVV10": [-3.68, -2.16], "HSE06+rVV10": [-3.95, -2.09]}, "energy_of_bending_the_sheet_alone_eV": 1.84}, "path": {"about": "From above to below, in r²SCAN+rVV10. Energies count from the landing from above, and the images' include the smearing's entropy.", "steps": [{"minimum_eV": 0.0, "height_A": 2.09, "nearest_neighbours_A": {"N": [2.33], "B": [2.42, 2.66]}}, {"hop": "climbed", "top_eV": 0.26, "images_height_A": [2.09, 1.93, 1.72, 1.79, 1.83], "images_eV": [0.0, 0.04, 0.26, 0.17, 0.16], "images_cell_moment_muB": [1.0, 1.0, 1.0, 1.0, 1.0]}, {"minimum_eV": 0.16, "height_A": 1.83, "nearest_neighbours_A": {"H": [1.96], "B": [2.39]}}, {"hop": "climbed", "top_eV": 1.0, "images_height_A": [1.83, 1.94, 1.99, 1.34, -0.71, -1.81, -1.99, -1.87, -0.99], "images_eV": [0.16, 0.18, 0.23, 0.68, 1.0, 0.16, 0.02, 0.16, 0.84], "images_cell_moment_muB": [1.0, 1.0, 1.0, 1.0, 1.0, 1.0, 1.0, 1.0, 1.0], "its_dips_relaxed": [{"minimum_eV": 0.0, "height_A": -2.09, "nearest_neighbours_A": {"N": [2.33], "B": [2.42, 2.66]}}]}, {"minimum_eV": 0.84, "height_A": -0.99, "nearest_neighbours_A": {"H": [1.96], "N": [2.16], "B": [2.28]}}, {"hop": "climbed", "top_eV": 0.9, "images_height_A": [-0.99, -1.05, -1.59, -1.81, -1.82, -1.74, -1.98, -1.92, -1.83], "images_eV": [0.84, 0.9, 0.26, 0.16, 0.16, 0.26, 0.15, 0.25, 0.16], "images_cell_moment_muB": [1.0, 1.0, 1.0, 1.0, 1.0, 1.0, 1.0, 1.0, 1.0], "its_dips_relaxed": [{"minimum_eV": 0.16, "height_A": -1.83, "nearest_neighbours_A": {"H": [1.97], "B": [2.38]}}, {"minimum_eV": 0.0, "height_A": -2.09, "nearest_neighbours_A": {"N": [2.32], "B": [2.41, 2.66]}}]}, {"minimum_eV": 0.16, "height_A": -1.83, "nearest_neighbours_A": {"H": [1.96], "B": [2.39]}}, {"hop": "a copy of another by symmetry", "top_eV": 0.26, "images_height_A": [-1.83, -1.79, -1.72, -1.93, -2.09], "images_eV": [0.16, 0.17, 0.26, 0.04, 0.0], "images_cell_moment_muB": [1.0, 1.0, 1.0, 1.0, 1.0]}, {"minimum_eV": 0.0, "height_A": -2.09, "nearest_neighbours_A": {"N": [2.33], "B": [2.42, 2.66]}}], "crosses_this_far_from_the_axis_A": 0.9}, "structures": {"about": "Cartesian positions in Å, from r²SCAN+rVV10, of the guest and of 24 of the sheet's atoms about its way.", "cell": [[14.996, 0.0, 0.0], [-7.498, 12.987, 0.0], [0.0, 0.0, 14.0]], "empty": ["B -1.25 3.62 0.00", "N 0.00 2.95 0.00", "B 2.51 -2.89 0.01", "N 2.56 -1.48 0.01", "B 2.53 1.46 0.01", "N 3.75 0.73 0.01", "B 1.25 3.62 0.00", "N 2.51 2.89 0.01", "B 3.76 -0.72 0.01", "N -3.75 0.73 -0.01", "B -2.51 -2.89 -0.01", "N -1.25 -3.62 -0.01", "B -3.76 -0.72 -0.01", "N -2.56 -1.48 -0.02", "B -2.53 1.46 -0.01", "N -2.51 2.89 0.00", "B 0.00 -2.92 0.00", "N 1.25 -3.62 0.00", "H 0.00 -1.73 -0.01", "H -1.69 -0.97 -0.02", "H -1.50 0.86 -0.01", "H 0.00 1.95 0.01", "H 1.50 0.86 0.01", "H 1.69 -0.97 0.02"], "landing_from_above": ["Al -1.74 2.10 2.00", "B -1.25 3.65 -0.12", "N -0.01 2.95 -0.08", "B 2.50 -2.89 0.08", "N 2.55 -1.48 0.10", "B 2.53 1.46 0.04", "N 3.75 0.73 0.06", "B 1.26 3.62 -0.02", "N 2.51 2.89 0.01", "B 3.76 -0.73 0.07", "N -3.76 0.71 -0.11", "B -2.51 -2.89 0.02", "N -1.25 -3.62 0.05", "B -3.77 -0.73 -0.06", "N -2.56 -1.47 -0.02", "B -2.48 1.41 -0.20", "N -2.49 2.89 -0.06", "B 0.00 -2.92 0.07", "N 1.25 -3.62 0.08", "H 0.00 -1.73 0.09", "H -1.69 -0.96 0.00", "H -1.55 0.89 -0.75", "H -0.02 1.95 -0.22", "H 1.49 0.86 0.04", "H 1.68 -0.97 0.12"], "top_of_the_path": ["Al -0.58 0.65 -0.86", "B -1.29 3.63 -0.33", "N -0.04 2.90 -0.72", "B 2.49 -2.89 0.07", "N 2.54 -1.47 -0.10", "B 2.61 1.47 -0.66", "N 3.77 0.72 -0.33", "B 1.26 3.60 -0.46", "N 2.52 2.89 -0.47", "B 3.75 -0.73 -0.18", "N -3.74 0.71 0.18", "B -2.52 -2.92 0.44", "N -1.25 -3.64 0.43", "B -3.76 -0.73 0.33", "N -2.58 -1.50 0.55", "B -2.48 1.44 0.01", "N -2.50 2.90 -0.13", "B 0.00 -2.95 0.49", "N 1.24 -3.62 0.23", "H 0.03 -1.80 0.79", "H -1.70 -1.02 0.71", "H -1.51 1.04 0.73", "H -0.09 2.74 -1.73", "H 1.68 0.89 -1.15", "H 1.66 -0.97 -0.14"]}, "run_times": ["relaxation with r²SCAN+rVV10 in our DFT code (2 atoms): 4 s on 8 vCPUs (AMD EPYC).", "starting structures, relaxed by the learned potential PET-MAD-S 1.6 (72 atoms): 82 s on 4 vCPUs (AMD EPYC).", "r²SCAN+rVV10 relaxations in our DFT code, with searches for lower electronic states, 14 runs (72 to 73 atoms): 33 to 211 s each on 16 vCPUs (AMD EPYC, Intel Xeon).", "a search for resting places and paths, by the learned potential PET-MAD-S 1.6 (73 atoms): 1,442 s on 8 vCPUs (AMD EPYC).", "r²SCAN+rVV10 climbing elastic band in our DFT code, with a search for lower electronic states at its top, 3 runs (73 atoms): 566 to 2,165 s each on 16 vCPUs (AMD EPYC).", "single points in our DFT code, with searches for lower electronic states, by r²SCAN+rVV10, rev-vdW-DF2, RPBE, 4 runs (1 to 73 atoms): 76 to 500 s each on 16 vCPUs (AMD EPYC).", "HSE06+rVV10 single point in our DFT code, started from r²SCAN+rVV10's, with searches for lower electronic states, 4 runs (1 to 73 atoms): 22 to 45 s each on one H200.", "single points in our DFT code, with searches for lower electronic states, by r²SCAN+rVV10 (72 atoms): 30 s on 16 vCPUs (AMD EPYC).", "r²SCAN+rVV10 relaxation of the solid metal in our DFT code (1 atoms): 8 s on 8 vCPUs (AMD EPYC)."]}